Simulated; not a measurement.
{"formula": "Sn2SbTe", "space_group": "R-3m", "property": "plasma frequency and Fermi velocity", "method": {"name": "r²SCAN+rVV10", "program": "The DFT code and BoltzTraP2 26.3.1", "known_error": "In our tests on 28 metals, its plasma frequencies missed the measured ones by 13% in the median and were mostly too high, most of all in the magnets Fe and FeSn, at 1.7 and 2.6 times the measured."}, "notes": ["BoltzTraP2 interpolated the bands from 1248 irreducible k-points. The sums over the Fermi surface are at 300 K, without spin–orbit coupling. The plasma frequency is Drude's, unscreened. All electrons are taken to have one mean free path λ, which isn't calculated. Correlations that make electrons heavier are left out."], "structure": {"cell": {"a": 4.348, "c": 21.766}, "sites": [["Sn", "6c", 0, 0, 0.2544], ["Sb", "3a", 0, 0, 0], ["Te", "3b", 0, 0, 0.5]], "relaxed_in": "r²SCAN+rVV10", "starting_structure": "a calculated one from the Alexandria database"}, "values": {"plasma_frequency_eV": 6.71, "rms_fermi_velocity_1e5_m_per_s": 9.17, "resistivity_times_mean_free_path_1e-16_ohm_m2": 10.9, "lowest_plasma_frequency_eV": 6.31, "highest_plasma_frequency_eV": 6.9, "resistivity_times_mean_free_path_along_best_axis_1e-16_ohm_m2": 10.4, "resistivity_times_mean_free_path_along_worst_axis_1e-16_ohm_m2": 11.9}, "ground_state": {"method": "r²SCAN+rVV10", "program": "dft", "energy_above_hull_meV_per_atom": 34, "magnetic_order": "none"}, "notes_on_the_results": {"notes": ["The plasma frequency is 6.90 eV in the ab plane and 6.31 along c, with a root mean square of 6.71. On their own k-mesh, these sums have 0.61 states per eV and atom at the Fermi level.", "The resistivity times λ is 10.4 × 10⁻¹⁶ Ω m² in the ab plane and 11.9 along c, with a harmonic mean of 10.9."]}, "run_times": {"this_property": ["r²SCAN+rVV10 single point with band energies, 2 runs (4 atoms, 392 k-points): 12 s (bands at 88 k-points) and 21 s (bands at 169 k-points) on 4 vCPUs (Intel Xeon).", "r²SCAN+rVV10 single point with band energies, 5 runs (4 atoms, 392 k-points): from 4 s (bands at 320 k-points) to 24 s (bands at 1,248 k-points) on 16 vCPUs, summing to 52 s.", "BoltzTraP2, band interpolation and Boltzmann transport, 4 runs (4 atoms, 2 bands): from 7 s (88 irreducible k-points) to 12 s (1,248 irreducible k-points) on 4 vCPUs (Intel Xeon), summing to 34 s.", "Together these used 18 vCPU-minutes."]}}